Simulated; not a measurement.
{"formula": "Na2ZrGe2O7", "space_group": "P-1", "property": "spin–orbit splittings at the band edges", "method": {"name": "r²SCAN with spin–orbit coupling", "program": "dft", "known_error": "In our tests on 11 semiconductors with no atom heavier than tellurium, r²SCAN's split-off energies were typically 5% under the measured ones (in Carrier and Wei, arXiv:cond-mat/0403409), while its gaps are usually too narrow, and its spin splittings have had only one test against measurement (Sakano et al., arXiv:1205.3005)."}, "notes": ["The bands, and so the gap, were made self-consistent with spin–orbit coupling, with no atom moved.", "The crystal has an inversion, which with time reversal keeps every level twofold, so no band's spins are split.", "The remaining notes are on the crystal's structure and ground state.", "The gap in r²SCAN is typically 20 to 30% too narrow, by our tests."], "structure": {"cell": {"a": 5.641, "b": 6.65, "c": 9.157, "alpha": 70.23, "beta": 89.02, "gamma": 87.21}, "sites": [["Na", "2i", 0.2255, 0.4085, 0.1192], ["Na", "2i", 0.2699, 0.1571, 0.5055], ["Zr", "2i", 0.2678, 0.8014, 0.2771], ["Ge", "2i", 0.1977, 0.5529, 0.6644], ["Ge", "2i", 0.2755, 0.8536, 0.8561], ["O", "2i", 0.0471, 0.0202, 0.7532], ["O", "2i", 0.1021, 0.504, 0.3409], ["O", "2i", 0.2149, 0.5928, 0.8493], ["O", "2i", 0.2517, 0.7906, 0.5142], ["O", "2i", 0.2793, 0.7969, 0.0545], ["O", "2i", 0.4026, 0.3504, 0.6693], ["O", "2i", 0.4461, 0.0905, 0.2301]], "relaxed_in": "r²SCAN", "starting_structure": "a calculated one from the Materials Project"}, "values": {"r²SCAN_gap_without_the_coupling_eV": 4.55, "r²SCAN_gap_with_the_coupling_eV": 4.55, "valence_top_at": "Γ", "conduction_bottom_at": "Γ", "valence_spin_splitting_meV": 0, "valence_spin_splitting_coefficient_α_eV_Å": 0, "conduction_spin_splitting_meV": 0, "conduction_spin_splitting_coefficient_α_eV_Å": 0}, "ground_state": {"method": "r²SCAN", "program": "dft", "energy_above_hull_meV_per_atom": 0, "magnetic_order": "none"}, "notes_on_the_results": {"notes": ["Without the coupling, neither edge is a threefold level that lies clear of the other bands, so no split-off energy is given."]}, "run_times": {"this_property": ["r²SCAN+SOC single point with band energies (24 atoms, 36 k-points, with a search for the band edges over many further k-points): 34 s on 16 vCPUs (AMD EPYC)."]}}